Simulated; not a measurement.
{"formula": "K2GeSe4", "space_group": "P2_1/c", "property": "Bader charges", "method": {"name": "r²SCAN+rVV10, with Bader's analysis of the density", "program": "our DFT code", "known_error": "In our tests on over 100 crystals, our DFT code's and VASP's mean charges of an element differed by 0.01 e in the median, and by about 0.3 e at most, in perchlorates, where our DFT code's match a calculation with all the electrons."}, "notes": ["Sites are numbered by element in the order of the structure's list, and are given only where an element's atoms differ by 0.05 e or more.", "A Bader charge is not an oxidation state: in a salt it's usually smaller, and in an alloy it also counts how the atoms share the space.", "Our own script averages the atoms' charges, and gives any maximum of the density on a bond between two like atoms of a non-metal or metalloid to those atoms.", "The remaining notes are on the crystal's structure and ground state.", "The gap in r²SCAN+rVV10 is typically 20 to 30% too narrow, by our tests."], "caution": "The crystal's structure or ground state is in some doubt; see the notes after the results.", "structure": {"cell": {"a": 11.92, "b": 8.136, "c": 8.894, "beta": 105.4}, "sites": [["K", "4e", 0.0482, 0.0709, 0.2253], ["K", "4e", 0.3488, 0.0858, 0.6864], ["Ge", "4e", 0.2566, 0.6308, 0.542], ["Se", "4e", 0.1234, 0.6687, 0.0383], ["Se", "4e", 0.1999, 0.1309, 0.9548], ["Se", "4e", 0.3584, 0.5414, 0.8032], ["Se", "4e", 0.4235, 0.7209, 0.4523]], "relaxed_in": "r²SCAN+rVV10", "starting_structure": "a calculated one from the Materials Project"}, "values": {"mean_charges_e": {"K": 0.82, "Ge": 1.0, "Se": -0.66}, "charges_of_unlike_sites_e": {"Se1": -0.88, "Se2": -0.93, "Se3": -0.4, "Se4": -0.43}, "mean_basin_volumes_Å3": {"K": 21.7, "Ge": 15.6, "Se": 37.2}}, "ground_state": {"method": "r²SCAN+rVV10", "program": "our DFT code", "energy_above_hull_meV_per_atom": 0, "magnetic_order": "none"}, "notes_on_the_results": {"notes": ["The remaining notes are on the crystal's structure and ground state.", "Learned potentials relaxed some other structures of this formula and put them higher, and DFT didn't calculate them, so one may still be lower."]}, "run_times": {"this_property": ["Our DFT code, r²SCAN+rVV10 single point with Bader charges (28 atoms, 54 k-points): 40 s on 16 vCPUs (AMD EPYC)."]}}